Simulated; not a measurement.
{"material": "amorphous SiO₂/largely crystalline HfO₂ with an oxide layer of 75% Nd and 25% Sr", "family": "dipole layers between amorphous silica and largely crystalline hafnia", "design": {"dopant": "Nd", "codopant": "Sr", "share": 25}, "added_cations_1e14_per_cm2": {"Nd": 5.44, "Sr": 1.81}, "method": "Learned potentials made this structure. NEP89 quenched the two films, and PET-MAD relaxed them, and then, with every mass set to 25 u, melted the middle of the stack at 5000 K, held it at 3200 K for 4.5 ps, cooled it to 1400 K in 9 ps and then to 100 K, and relaxed it. r²SCAN in our DFT code at 500 eV (PAW, Γ point, dipole correction) then relaxed it for up to 12 steps, towards 0.12 eV/Å. Atoms tagged 0 stayed where the potentials put them, and those tagged 2 moved as one body. The undoped stacks' and crystalline oxides' values were calculated beforehand in our DFT code, with the same PAW files. A threshold shift is the vacuum step of a blank, which is the same stack with a layer of HfO₂, less this stack's. The learned potential is poor for open 4f shells, so it melted La in place of Nd, and only the DFT relaxation tells the two apart. There Nd is trivalent, with its 4f electrons held in the core, so their levels are left out of the gap.", "check_against_measurements": "This method missed its check: for six elements, differences between mean shifts were 0.32 V off, where 0.25 was allowed and predicting no change gives 0.44. That supports a large change's direction, and not its size. The other quantities are unchecked. No measured shift was compared for Nd. Measured with Sr alone, in other stacks: the most negative of five caps of unknown dose (Kirsch et al., Applied Physics Letters, 2008), whose shifts were 0.25 to 0.6 V in size (Sivasubramani et al., VLSI Symposium 2007).", "limits": "There is no silicon channel, gate metal or fixed charge, and the layer was put at the interface by hand. The potentials have no explicit long-range electrostatics. PET-MAD's energies favour large dipoles more than r²SCAN's do, so it probably exaggerates differences between layers. The slab's free faces can set its gap. The melt's height is fixed by an assumed volume for each oxide, which the added thickness mostly repeats.", "note": "This is one small glass. Its step scatters from glass to glass by 0.6 to 1.2 V, depending on the layer, so only the mean of many is a prediction. A state's shares are as our DFT code divides it among the atoms, and another division would give other shares.", "caution": "Some of these results are doubtful; see the notes after them.", "zero_of_the_shifts": "The blank only adds HfO₂ to HfO₂, which should shift nothing, yet its vacuum step lies 0.26 ± 0.05 V from that of the stack with no layer, for an unknown cause. So the zero of these shifts is unsure by about that much, and those from the blank were mostly more negative than the measured ones.", "threshold_shift_of_all_cells_V": {"mean": -0.916, "standard_error": 0.079, "cells": 127, "mean_from_the_stack_with_no_layer": -0.652}, "r2SCAN": {"vacuum_step_hafnia_less_silica_eV": 0.809, "slab_gap_eV": 3.329, "highest_filled_state_shares": {"O": 0.96, "Si": 0.0, "Hf": 0.04, "Sr": 0.0, "Nd": 0.0}, "lowest_empty_state_shares": {"O": 0.68, "Si": 0.2, "Hf": 0.0, "Sr": 0.07, "Nd": 0.05}, "threshold_shift_V": -2.733, "largest_force_left_eV_per_angstrom": 0.056, "dopants": {"Nd": {"effective_coordination_number": 5.09, "oxygen_bond_angstrom": 2.382, "share_of_its_oxygens_on_Si": 0.65, "share_of_its_oxygens_on_Hf": 0.39}, "Sr": {"effective_coordination_number": 4.75, "oxygen_bond_angstrom": 2.541, "share_of_its_oxygens_on_Si": 0.64, "share_of_its_oxygens_on_Hf": 0.36}}, "Si_O_Si_bridges": 39, "oxygens_on_one_Si": 18, "O_O_bonds": 0}, "structure_from_the_learned_potentials": {"cell_angstrom": [10.5, 10.5, 29.0], "elements": "O O O O O Si O Si O O O O Si O Si O Si O Si O O O O Si O Si Si Si O Si O O O Si O Si Si O Si Si O O Si O O Si O Si O O O O O O O Si Si O O O O Si O O O O O O Si O O Si O O O O Hf O Hf Hf Hf Hf O O O O O O O Hf O O O O O O Hf O Hf Hf O O O O O O Hf O O O O Hf O Hf O O O Hf O Hf O O O O Hf O O O O O Hf Hf Hf O O Hf Hf O O Hf O Hf Hf Hf O Sr Nd O Nd O O Nd Nd O O O O Nd Sr O O Nd O", "tags": "1110100010101001100111111110100100011111110100100011001110100000010000101121112222212122212111212212111121221121212122222211221222121111121121121111111111111111111", "positions_angstrom": [[4.537, 9.858, 12.381], [2.261, 7.921, 9.836], [8.413, 6.254, 12.014], [7.817, 4.798, 7.869], [9.161, 9.64, 13.603], [1.522, 1.25, 6.119], [5.402, 3.393, 7.612], [4.64, 0.647, 6.25], [5.977, 3.203, 19.124], [2.52, 8.545, 5.299], [4.184, 4.412, 9.678], [1.077, 5.396, 6.599], [4.638, 0.323, 9.352], [9.558, 6.74, 7.831], [8.636, 4.002, 6.713], [9.302, 0.969, 8.65], [8.407, 3.8, 15.426], [3.071, 0.876, 6.005], [10.462, 2.067, 8.472], [5.647, 9.654, 9.934], [2.89, 5.938, 11.251], [7.625, 6.895, 9.546], [6.704, 8.07, 14.939], [9.871, 5.631, 11.452], [9.782, 0.323, 11.259], [1.918, 7.187, 11.243], [5.824, 9.514, 11.569], [1.106, 8.886, 6.016], [5.349, 4.891, 11.929], [4.436, 5.568, 5.617], [0.708, 10.421, 5.556], [0.44, 2.464, 9.999], [4.964, 9.688, 5.616], [10.241, 6.297, 6.411], [1.336, 2.779, 5.513], [2.481, 7.438, 14.141], [3.874, 4.665, 11.284], [6.279, 7.901, 11.763], [6.008, 2.148, 14.956], [8.702, 9.972, 12.126], [7.616, 2.402, 14.919], [9.441, 5.066, 9.957], [2.011, 4.146, 6.145], [2.12, 8.021, 12.61], [1.316, 8.785, 7.643], [4.153, 4.334, 8.097], [0.7, 1.924, 12.644], [5.995, 3.208, 6.088], [0.04, 7.7, 5.633], [4.352, 5.691, 7.238], [0.328, 6.906, 11.049], [0.077, 4.763, 12.525], [7.597, 3.036, 5.982], [9.241, 5.176, 5.744], [3.104, 10.197, 9.224], [10.171, 1.968, 11.398], [7.652, 7.363, 11.11], [9.753, 3.099, 7.454], [4.729, 1.531, 10.404], [5.626, 4.54, 5.223], [3.855, 8.33, 7.538], [4.02, 8.399, 5.908], [4.667, 7.1, 5.172], [5.421, 1.825, 5.484], [1.115, 1.322, 7.664], [7.13, 10.489, 11.984], [2.792, 3.655, 7.499], [5.012, 0.698, 7.834], [2.661, 8.774, 8.56], [3.067, 4.83, 5.103], [3.128, 3.476, 12.052], [8.626, 5.834, 8.799], [2.316, 5.994, 20.237], [7.981, 0.946, 17.98], [2.282, 1.936, 23.895], [3.807, 8.169, 14.689], [3.878, 7.007, 19.678], [5.729, 6.821, 20.371], [7.532, 8.334, 23.468], [2.28, 5.747, 22.373], [0.531, 8.335, 23.471], [0.532, 3.083, 23.47], [7.532, 6.86, 22.08], [8.161, 8.79, 18.887], [0.531, 9.585, 21.886], [2.345, 6.67, 17.674], [0.532, 1.612, 22.081], [5.782, 7.189, 23.894], [0.532, 4.335, 21.888], [5.926, 4.73, 17.524], [9.279, 9.628, 23.842], [2.921, 5.879, 14.054], [2.442, 3.259, 19.783], [3.852, 8.787, 18.718], [9.28, 1.936, 23.894], [9.357, 0.757, 20.229], [4.032, 8.333, 23.472], [7.53, 1.611, 22.08], [3.546, 1.823, 16.329], [5.781, 5.747, 22.372], [9.19, 6.08, 20.185], [5.329, 6.216, 16.397], [5.764, 0.949, 20.322], [0.62, 1.148, 18.236], [2.281, 7.187, 23.897], [4.346, 5.218, 18.724], [5.78, 0.498, 22.37], [9.281, 7.187, 23.896], [9.886, 6.409, 17.147], [2.268, 0.845, 20.314], [4.029, 4.333, 21.889], [0.806, 7.74, 17.078], [7.531, 9.584, 21.884], [2.331, 4.742, 18.34], [4.029, 9.583, 21.887], [9.842, 9.311, 16.506], [2.279, 9.628, 23.845], [2.28, 0.498, 22.371], [0.532, 6.862, 22.081], [9.281, 0.499, 22.369], [5.781, 1.938, 23.895], [5.78, 4.379, 23.847], [7.288, 5.96, 18.435], [0.456, 4.068, 18.486], [7.531, 3.083, 23.471], [4.031, 1.611, 22.082], [9.005, 3.234, 19.695], [4.031, 6.86, 22.084], [7.529, 4.334, 21.887], [2.278, 4.378, 23.847], [7.516, 1.838, 19.649], [9.282, 5.748, 22.372], [7.609, 7.285, 19.938], [7.973, 3.966, 17.026], [0.859, 9.008, 18.657], [2.449, 10.288, 18.628], [4.282, 2.375, 19.998], [9.281, 4.377, 23.844], [2.783, 10.391, 16.623], [9.483, 10.173, 18.386], [5.782, 9.629, 23.844], [0.516, 2.37, 19.823], [9.148, 4.928, 18.5], [4.031, 3.083, 23.472], [8.639, 8.654, 11.11], [10.427, 0.859, 15.045], [6.529, 2.783, 11.498], [5.312, 3.282, 15.956], [8.791, 7.601, 15.0], [5.323, 0.816, 15.627], [5.456, 2.237, 13.431], [3.161, 1.208, 12.457], [1.499, 3.971, 14.14], [1.142, 7.664, 15.047], [8.735, 2.668, 11.611], [9.96, 3.406, 15.266], [2.472, 1.802, 14.629], [5.475, 6.157, 14.17], [9.673, 9.351, 9.031], [2.665, 3.608, 16.722], [7.82, 5.147, 14.718], [5.01, 8.961, 16.382], [3.881, 1.421, 18.312]]}, "structure_after_r2SCAN": {"cell_angstrom": [10.5, 10.5, 29.0], "elements": "O O O O O Si O Si O O O O Si O Si O Si O Si O O O O Si O Si Si Si O Si O O O Si O Si Si O Si Si O O Si O O Si O Si O O O O O O O Si Si O O O O Si O O O O O O Si O O Si O O O O Hf O Hf Hf Hf Hf O O O O O O O Hf O O O O O O Hf O Hf Hf O O O O O O Hf O O O O Hf O Hf O O O Hf O Hf O O O O Hf O O O O O Hf Hf Hf O O Hf Hf O O Hf O Hf Hf Hf O Sr Nd O Nd O O Nd Nd O O O O Nd Sr O O Nd O", "tags": "1110100010101001100111111110100100011111110100100011001110100000010000101121112222212122212111212212111121221121212122222211221222121111121121121111111111111111111", "positions_angstrom": [[4.372, 9.797, 12.265], [2.259, 7.932, 9.826], [8.387, 6.322, 11.997], [7.817, 4.798, 7.869], [9.069, 9.507, 13.514], [1.522, 1.25, 6.119], [5.402, 3.393, 7.612], [4.64, 0.647, 6.25], [5.85, 2.913, 18.932], [2.52, 8.545, 5.299], [4.182, 4.366, 9.67], [1.077, 5.396, 6.599], [4.618, 0.32, 9.345], [9.558, 6.74, 7.831], [8.636, 4.002, 6.713], [9.314, 0.949, 8.601], [8.269, 3.657, 15.171], [3.071, 0.876, 6.005], [10.462, 2.067, 8.472], [5.602, 9.631, 9.897], [2.809, 5.871, 11.121], [7.56, 6.845, 9.517], [6.579, 7.93, 14.846], [9.83, 5.664, 11.433], [9.631, 0.344, 11.228], [1.859, 7.132, 11.177], [5.712, 9.472, 11.541], [1.106, 8.886, 6.016], [5.242, 4.775, 11.957], [4.436, 5.568, 5.617], [0.708, 10.421, 5.556], [0.39, 2.466, 9.993], [4.964, 9.688, 5.616], [10.241, 6.297, 6.411], [1.336, 2.779, 5.513], [2.394, 7.216, 14.043], [3.777, 4.595, 11.264], [6.186, 7.863, 11.717], [5.862, 1.95, 14.785], [8.577, 9.947, 12.081], [7.436, 2.308, 14.56], [9.415, 5.052, 9.956], [2.011, 4.146, 6.145], [2.048, 7.908, 12.563], [1.316, 8.785, 7.643], [4.153, 4.334, 8.097], [0.614, 1.9, 12.571], [5.995, 3.208, 6.088], [0.04, 7.7, 5.633], [4.352, 5.691, 7.238], [0.261, 6.932, 10.932], [0.058, 4.854, 12.53], [7.597, 3.036, 5.982], [9.241, 5.176, 5.744], [3.077, 10.217, 9.198], [10.054, 1.979, 11.362], [7.572, 7.364, 11.061], [9.753, 3.099, 7.454], [4.712, 1.533, 10.385], [5.626, 4.54, 5.223], [3.855, 8.33, 7.538], [4.02, 8.399, 5.908], [4.667, 7.1, 5.172], [5.421, 1.825, 5.484], [1.115, 1.322, 7.664], [6.999, 10.465, 11.992], [2.792, 3.655, 7.499], [5.012, 0.698, 7.834], [2.661, 8.774, 8.56], [3.067, 4.83, 5.103], [2.961, 3.415, 11.96], [8.626, 5.834, 8.799], [2.177, 5.696, 19.998], [7.846, 0.667, 17.739], [2.146, 1.544, 23.63], [3.724, 7.934, 14.592], [3.728, 6.744, 19.44], [5.583, 6.608, 20.111], [7.396, 7.942, 23.202], [2.144, 5.356, 22.107], [0.396, 7.943, 23.205], [0.396, 2.692, 23.205], [7.396, 6.469, 21.814], [8.036, 8.484, 18.64], [0.395, 9.194, 21.62], [2.174, 6.375, 17.479], [0.396, 1.221, 21.815], [5.647, 6.797, 23.629], [0.396, 3.944, 21.622], [5.785, 4.481, 17.365], [9.144, 9.236, 23.576], [2.856, 5.668, 13.905], [2.294, 2.946, 19.555], [3.718, 8.52, 18.418], [9.145, 1.544, 23.628], [9.222, 0.432, 19.978], [3.896, 7.942, 23.206], [7.395, 1.219, 21.814], [3.44, 1.628, 16.138], [5.645, 5.356, 22.107], [9.075, 5.782, 19.939], [5.196, 6.016, 16.322], [5.619, 0.622, 20.056], [0.479, 0.879, 17.95], [2.145, 6.795, 23.631], [4.196, 4.911, 18.559], [5.645, 0.106, 22.104], [9.146, 6.795, 23.63], [9.684, 6.138, 16.891], [2.123, 0.512, 20.057], [3.894, 3.942, 21.624], [0.634, 7.435, 16.904], [7.395, 9.193, 21.619], [2.184, 4.461, 18.152], [3.894, 9.192, 21.621], [9.71, 9.021, 16.284], [2.143, 9.237, 23.579], [2.145, 0.107, 22.105], [0.396, 6.47, 21.816], [9.146, 0.107, 22.104], [5.645, 1.546, 23.629], [5.645, 3.988, 23.581], [7.156, 5.645, 18.278], [0.321, 3.774, 18.25], [7.395, 2.691, 23.205], [3.896, 1.22, 21.816], [8.871, 2.924, 19.435], [3.895, 6.468, 21.818], [7.393, 3.943, 21.622], [2.142, 3.987, 23.582], [7.373, 1.534, 19.425], [9.146, 5.356, 22.106], [7.484, 7.001, 19.73], [7.814, 3.724, 16.765], [0.717, 8.744, 18.436], [2.302, 10.021, 18.348], [4.151, 2.09, 19.806], [9.145, 3.985, 23.578], [2.685, 10.177, 16.356], [9.332, 9.882, 18.158], [5.646, 9.237, 23.578], [0.373, 2.072, 19.584], [9.012, 4.63, 18.267], [3.896, 2.691, 23.206], [8.502, 8.686, 11.001], [10.416, 0.66, 15.012], [6.419, 2.713, 11.574], [5.177, 3.065, 15.797], [8.674, 7.431, 14.826], [5.266, 0.6, 15.479], [5.174, 2.04, 13.314], [3.048, 1.174, 12.332], [1.41, 3.787, 14.041], [1.03, 7.393, 14.904], [8.645, 2.717, 11.542], [9.822, 3.251, 15.04], [2.35, 1.606, 14.45], [5.354, 6.076, 14.123], [9.717, 9.344, 9.057], [2.516, 3.398, 16.462], [7.682, 5.028, 14.502], [4.898, 8.827, 16.236], [3.718, 1.188, 18.089]]}, "notes_on_the_results": {"known_limit": "Where our DFT code holds a lanthanide's 4f shell in the core, it uses pslibrary's PAW files with an added f projector. That projector was set by agreement with VASP, so a repeat in VASP isn't wholly independent. "}, "run_times": ["melt and quench of 2 cells with the learned potential PET-MAD, 64 runs (163 atoms): 2,033 to 6,012 s each on 4 vCPUs (AMD EPYC, Intel Xeon).", "r²SCAN relaxation in our DFT code, 127 runs (163 atoms): 137 to 803 s each on 16 vCPUs (AMD EPYC, Intel Xeon).", "HSE06 single point in our DFT code, 4 runs (163 atoms): 498 to 912 s each on 16 vCPUs (AMD EPYC, Intel Xeon)."]}